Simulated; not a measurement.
{"formula": "Cs2PtCl3F", "space_group": "Amm2", "property": "refractive index and optical absorption", "method": {"name": "r²SCAN+rVV10 by independent particles, moved to HSE06's gap, without excitons, local fields, phonons or spin–orbit coupling", "program": "dft", "known_error": "In our tests on 54 crystals with direct gaps over 1.2 eV, it missed the refractive index measured below the gap by 3% on average, while Abbe numbers were about a quarter too high, and absorption near the edge was often only half the measured."}, "notes": ["If p, d or f levels of Pt form a band edge, spin–orbit coupling mixes them, which can brighten a weak or forbidden transition, though not one that parity forbids, and can shrink the spread between polarisations.", "If this gap lies between the filled and the empty d levels of Pt, excitations within that shell can absorb light far below it.", "The onsets share the error of HSE06's gap. We have no test on such crystals, and in our tests on nine compounds of Pd, Pt or Ir without moments, none an oxide, fluoride or chloride, HSE06 missed the measured gap by 0.3 eV on average, either way.", "Coordinates of k are in the reciprocal axes of the conventional cell.", "The remaining notes are on the crystal's structure and ground state.", "In our tests on compounds of Rh, Ir, Pd, Pt or Au with oxygen or a halogen, the gap in r²SCAN+rVV10 was typically 30 to 50% narrower than HSE06's, which may itself be too wide.", "With spin–orbit coupling a gap in r²SCAN+rVV10 is usually too narrow, so it needn't be nearer the real one than the gap without."], "caution": "Some of these results are doubtful; see the notes after them.", "structure": {"cell": {"a": 4.439, "b": 9.257, "c": 10.671}, "sites": [["Cs", "4d", 0, 0.2166, 0], ["Pt", "2b", 0.5, 0, 0.252], ["Cl", "2b", 0.5, 0, 0.4654], ["Cl", "4e", 0.5, 0.2497, 0.2478], ["F", "2b", 0.5, 0, 0.0621]], "relaxed_in": "r²SCAN+rVV10", "starting_structure": "a calculated one from the Open Quantum Materials Database"}, "values": {"refractive_index_at_long_wavelengths": 1.7, "electronic_permittivity": 2.89, "refractive_index_at_589_nm": 1.73, "refractive_index_at_589_nm_by_polarisation": {"along a": 1.65, "along b": 1.79, "along c": 1.73}, "birefringence_at_long_wavelengths": 0.13, "birefringence_at_589_nm": 0.141, "abbe_number": 38, "onset_of_direct_absorption_at_1_per_μm_eV": 5.53, "onset_above_band_gap_eV": 1.81, "onset_of_direct_absorption_at_10_per_μm_eV": 5.68, "direct_absorption_at_589_nm_per_μm": 0, "efficiency_of_an_ideal_solar_cell_0.5_μm_thick_by_direct_absorption_percent": 0.0}, "ground_state": {"method": "r²SCAN+rVV10", "program": "dft", "energy_above_hull_meV_per_atom": 54, "magnetic_order": "none"}, "notes_on_the_results": {"notes": ["Every transition is moved up by 1.31 eV, which makes the least direct gap 3.72 eV, as in HSE06. That is also its band gap.", "The transition across r²SCAN+rVV10's least direct gap, at the zone-boundary point k = (0, 0, 1), is forbidden or nearly so: its Kane energy 2|p|²/m is under 0.01 eV. The first transition at that point whose mean Kane energy is 1 eV or more lies 2.57 eV higher.", "Direct absorption that is under 1 per μm, but can still matter in a thick piece, begins at the least direct gap of 3.72 eV.", "Some polarisation reaches 1 per μm at 4.31 eV, but from 4.52 to 5.48 eV none does, and only at 5.65 eV do they all. By axis, it is first reached at 5.65 eV along a, 5.49 eV along b and 4.31 eV along c. In between, the strongest absorption falls back to 0.00 per μm, at 5.36 eV.", "Up to 11 eV, the mean ε₂, smoothed by 0.1 eV, has peaks of 2.9 at 6.6 eV, 3.3 at 7.5 eV and 2.8 at 10.4 eV.", "Spin–orbit coupling, which is left out, narrows the least direct gap by 0.24 eV, and may move the onsets by as much.", "A weaker band lies below the main absorption, and the onset at 1 per μm may be either's."]}, "run_times": {"this_property": ["HSE06 single point with band energies (7 atoms, 54 k-points, bands at 4 k-points): 24 s on 16 vCPUs (Intel Xeon).", "r²SCAN+rVV10 single point with independent-particle optics (7 atoms, 72 k-points, 36-point k-mesh for the optics, 76 bands, k·p interpolation between the k-points): 59 s on 4 vCPUs (Intel Xeon).", "r²SCAN+rVV10 single point with independent-particle optics (7 atoms, 72 k-points, 1 k-point for the optics, 20 empty bands): 43 s on 4 vCPUs (Intel Xeon).", "Together these used 13 vCPU-minutes."]}}